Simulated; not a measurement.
{"material": "amorphous Be₀.₇Hf₀.₃O₁.₃ on InGaAs₂", "family": "amorphous insulators on silicon, germanium and other cubic channels", "design": {"channel": "InGaAs2", "host": "Be", "guest": "Hf", "share": 0.3, "nitrogen": 0}, "what": "one periodic stack of amorphous Be₀.₇Hf₀.₃O₁.₃ and InGaAs₂(001), with two interfaces", "formula": "Be53Ga24Hf23In24As40O111", "method": "A stack is periodic, with two abrupt interfaces on InGaAs₂(001), and has no native oxide, interlayer, hydrogen or fixed charge. Both of the channel's faces end in Ga and In. The insulator has just enough extra anions to take the electrons of the faces' cut bonds. The channel is an unstrained, ordered cell of eight atoms, and not a random alloy. The insulator was melted and quenched between the faces by the learned potential PET-MAD, with every mass set to 25 u, under restraints that keep the channel whole, its back bonds free of anions, the anions apart and the film unpolarised. Then r²SCAN relaxed it for up to about eight steps at one k-point, with the channel's inner planes held, and lined up the two sides by the potentials at their atoms. The insulator's edges are medians over 6 cells of the glass alone, which PET-MAD quenched and r²SCAN relaxed. They are from PBE0 with 1/ε∞ of exact exchange, in one snapshot of PET-MAD's zero-point and 300 K vibrations. The channel's edges are HSE06's at r²SCAN's lattice, with the valence edge raised as spin–orbit coupling raises r²SCAN's. The code is our DFT code, but for the channel's lattice and spin–orbit shift and the glass's ε∞, which are VASP's.", "check_against_measurements": {"summary": "This method failed its check, against internal photoemission from one group on 12 channels and photoemission from seven groups on silicon. Between channels, a change in the insulator's conduction edge over the channel's valence edge was 0.68 eV off (root mean square), where 0.5 was allowed and predicting no change gives 0.70. A change of insulator was 0.69 eV off for electrons, against 0.64, and 0.87 for holes, against 0.92. Without silica, both were about twice as far off as predicting no change. Against internal photoemission, the conduction edges of insulators other than silica lay 0.5 eV too low on silicon, on average, and 0.5 eV too high on germanium. Barriers for holes were 0.7 eV too high on average, and Al₂O₃'s and HfO₂'s on silicon 0.9 to 2.3 eV too high. Nine of the alloy channels weren't compared, SiGe among them. The channel's gap, which the barrier for electrons subtracts, is unchecked, as are the density, the permittivity and the bonds.", "properties": {}}, "caveats": ["The potential feels no long-range field, and it sets where the ions near the interface end up, and so the interface's dipole. Melting eight pairs again in r²SCAN moved their mean barriers by up to 0.7 eV, and the standard errors leave that out.", "A stack has a gap if r²SCAN gives it over 0.3 eV at its one k-point. The others are averaged in, and the mean is unsound if they are the majority.", "By our own rule, a cell is partly crystallised if its cations' strongest Bragg peak is over half a perfect crystal's. Glassy ones have 0.15 to 0.4 of it, and some lie between.", "The hybrid's gaps of these glasses can miss those of real films by about 2 eV either way. Silica's is 9.9 eV against a measured 8.9 (Afanas'ev and Stesmans, 2000)."], "this_stack": {"electron_barrier_ev": 3.73, "hole_barrier_ev": 2.86, "r2scan_gap_at_one_k_point_ev": 1.574}, "mean_of_all_stacks": {"electron_barrier_ev": 3.339, "hole_barrier_ev": 3.252, "percent_with_a_gap": 100.0}, "partly_crystallised": false, "strongest_bragg_peak_of_the_cations": 0.123, "mean_atom_of_the_channel_faces": {"bonds_to_insulator_anions": 2.188, "bonds_to_insulator_cations": 0.25, "bonds_along_the_face": 0.0, "share_with_under_four_bonds": 0.0}, "largest_force_left_ev_angstrom": 0.108, "quench_ps": 14.7, "structure_from_learned_potential": {"lattice_angstrom": [[11.782, 0.0, 0.0], [0.0, 11.782, 0.0], [0.0, 0.0, 31.417]], "sites_fractional": [["Ga", 0.0465, 0.009, 0.4679], ["In", 0.2617, 0.2486, 0.4717], ["Ga", 0.0066, 0.5038, 0.4683], ["In", 0.2191, 0.7284, 0.4691], ["Ga", 0.528, 0.0147, 0.47], ["In", 0.7368, 0.2371, 0.4569], ["Ga", 0.506, 0.5188, 0.4611], ["In", 0.724, 0.7492, 0.4729], ["As", 0.1245, 0.3768, 0.4236], ["As", 0.3963, 0.1295, 0.4237], ["As", 0.1221, 0.8717, 0.4185], ["As", 0.3785, 0.6357, 0.42], ["As", 0.6094, 0.3783, 0.4182], ["As", 0.8998, 0.1204, 0.4225], ["As", 0.6164, 0.879, 0.4204], ["As", 0.8777, 0.6306, 0.4266], ["Ga", 0.0056, 0.2522, 0.3757], ["In", 0.2591, 0.007, 0.3753], ["Ga", 0.9943, 0.7471, 0.3756], ["In", 0.2514, 0.5008, 0.3741], ["Ga", 0.4981, 0.2497, 0.3732], ["In", 0.7564, 0.0024, 0.3752], ["Ga", 0.5013, 0.754, 0.374], ["In", 0.7538, 0.5062, 0.3754], ["As", 0.1151, 0.125, 0.3281], ["As", 0.385, 0.375, 0.3281], ["As", 0.1151, 0.625, 0.3281], ["As", 0.385, 0.875, 0.3281], ["As", 0.6151, 0.125, 0.3281], ["As", 0.885, 0.375, 0.3281], ["As", 0.6151, 0.625, 0.3281], ["As", 0.885, 0.875, 0.3281], ["Ga", 0.0, 0.0, 0.2813], ["In", 0.25, 0.25, 0.2813], ["Ga", 0.0, 0.5, 0.2813], ["In", 0.25, 0.75, 0.2813], ["Ga", 0.5, 0.0, 0.2813], ["In", 0.75, 0.25, 0.2813], ["Ga", 0.5, 0.5, 0.2813], ["In", 0.75, 0.75, 0.2813], ["As", 0.1151, 0.375, 0.2344], ["As", 0.385, 0.125, 0.2344], ["As", 0.1151, 0.875, 0.2344], ["As", 0.385, 0.625, 0.2344], ["As", 0.6151, 0.375, 0.2344], ["As", 0.885, 0.125, 0.2344], ["As", 0.6151, 0.875, 0.2344], ["As", 0.885, 0.625, 0.2344], ["Ga", 0.0, 0.25, 0.1875], ["In", 0.25, 0.0, 0.1875], ["Ga", 0.0, 0.75, 0.1875], ["In", 0.25, 0.5, 0.1875], ["Ga", 0.5, 0.25, 0.1875], ["In", 0.75, 0.0, 0.1875], ["Ga", 0.5, 0.75, 0.1875], ["In", 0.75, 0.5, 0.1875], ["As", 0.1151, 0.125, 0.1406], ["As", 0.385, 0.375, 0.1406], ["As", 0.1151, 0.625, 0.1406], ["As", 0.385, 0.875, 0.1406], ["As", 0.6151, 0.125, 0.1406], ["As", 0.885, 0.375, 0.1406], ["As", 0.6151, 0.625, 0.1406], ["As", 0.885, 0.875, 0.1406], ["Ga", 0.9984, 0.0074, 0.0948], ["In", 0.2493, 0.2561, 0.0919], ["Ga", 0.9973, 0.507, 0.0952], ["In", 0.2494, 0.7573, 0.0918], ["Ga", 0.497, 0.9993, 0.0929], ["In", 0.7454, 0.2541, 0.0927], ["Ga", 0.5005, 0.4952, 0.0918], ["In", 0.7509, 0.7485, 0.0951], ["As", 0.1196, 0.4011, 0.0471], ["As", 0.3801, 0.124, 0.0441], ["As", 0.1208, 0.9032, 0.0454], ["As", 0.3852, 0.6264, 0.0453], ["As", 0.6276, 0.3858, 0.0419], ["As", 0.8856, 0.1295, 0.0479], ["As", 0.6251, 0.8778, 0.0478], ["As", 0.8893, 0.6335, 0.0474], ["Ga", 0.9897, 0.2776, 0.0084], ["In", 0.2157, 0.0549, 0.9898], ["Ga", 0.9917, 0.7814, 0.0063], ["In", 0.2099, 0.5641, 0.997], ["Ga", 0.5305, 0.2268, 0.0069], ["In", 0.7715, 0.9881, 0.9997], ["Ga", 0.5404, 0.7252, 0.0073], ["In", 0.7806, 0.5118, 0.9908], ["Be", 0.219, 0.7036, 0.612], ["O", 0.9826, 0.1594, 0.8945], ["O", 0.3062, 0.8159, 0.6202], ["Hf", 0.9742, 0.254, 0.6199], ["O", 0.5468, 0.1512, 0.8138], ["O", 0.601, 0.3165, 0.7587], ["O", 0.9108, 0.9642, 0.8467], ["O", 0.9608, 0.802, 0.6384], ["Hf", 0.5478, 0.6164, 0.9208], ["Be", 0.1431, 0.5011, 0.9023], ["Be", 0.4191, 0.7345, 0.6182], ["O", 0.5233, 0.4873, 0.6814], ["O", 0.4611, 0.9851, 0.9226], ["O", 0.2529, 0.78, 0.6965], ["O", 0.6649, 0.0599, 0.639], ["Hf", 0.8858, 0.8953, 0.907], ["O", 0.1272, 0.9808, 0.8148], ["O", 0.1011, 0.7043, 0.9753], ["O", 0.4975, 0.8283, 0.5859], ["O", 0.9193, 0.5688, 0.7776], ["O", 0.6364, 0.2056, 0.8864], ["O", 0.041, 0.7645, 0.8007], ["Be", 0.8387, 0.9379, 0.8077], ["Be", 0.651, 0.1942, 0.8377], ["O", 0.2652, 0.8203, 0.5313], ["O", 0.8147, 0.0356, 0.7766], ["O", 0.635, 0.1131, 0.9892], ["O", 0.6422, 0.1096, 0.489], ["O", 0.8978, 0.6199, 0.6131], ["O", 0.2975, 0.1091, 0.5537], ["O", 0.459, 0.7833, 0.7403], ["Be", 0.1388, 0.6092, 0.5379], ["O", 0.6899, 0.6089, 0.643], ["O", 0.7442, 0.4688, 0.7642], ["O", 0.4741, 0.4977, 0.5206], ["Be", 0.0347, 0.4308, 0.5565], ["O", 0.1302, 0.1315, 0.7294], ["O", 0.6372, 0.6218, 0.9788], ["O", 0.1159, 0.3782, 0.7374], ["Be", 0.7379, 0.9115, 0.5649], ["Be", 0.5761, 0.5798, 0.5282], ["O", 0.6982, 0.8255, 0.5307], ["Be", 0.8588, 0.5223, 0.7296], ["O", 0.2799, 0.1554, 0.7886], ["O", 0.154, 0.482, 0.5579], ["Be", 0.4218, 0.8642, 0.9361], ["O", 0.6518, 0.4723, 0.9073], ["Be", 0.6726, 0.5575, 0.5995], ["O", 0.4398, 0.4774, 0.9303], ["Be", 0.7109, 0.3162, 0.5867], ["Be", 0.337, 0.7435, 0.7287], ["Be", 0.848, 0.1635, 0.7796], ["Hf", 0.9179, 0.269, 0.851], ["O", 0.8939, 0.3691, 0.977], ["O", 0.2496, 0.4531, 0.8781], ["Hf", 0.5955, 0.0845, 0.9285], ["O", 0.97, 0.4037, 0.5135], ["Be", 0.5784, 0.6075, 0.6707], ["Be", 0.1333, 0.8504, 0.5553], ["O", 0.6111, 0.6355, 0.5684], ["Hf", 0.2434, 0.4997, 0.7563], ["O", 0.9208, 0.4334, 0.6986], ["O", 0.4325, 0.7875, 0.8178], ["Hf", 0.8036, 0.7313, 0.6544], ["O", 0.4157, 0.632, 0.8785], ["O", 0.2345, 0.5876, 0.9319], ["O", 0.5459, 0.2498, 0.6757], ["Be", 0.8093, 0.5296, 0.8016], ["O", 0.6141, 0.6431, 0.719], ["Be", 0.5006, 0.6771, 0.8421], ["O", 0.4877, 0.7629, 0.9529], ["Hf", 0.3033, 0.0716, 0.7193], ["O", 0.1117, 0.6088, 0.7228], ["O", 0.4106, 0.4028, 0.7457], ["O", 0.8493, 0.3685, 0.892], ["Be", 0.3285, 0.8382, 0.8421], ["O", 0.7896, 0.5587, 0.8475], ["O", 0.4974, 0.72, 0.6581], ["O", 0.6242, 0.6062, 0.4836], ["O", 0.1143, 0.7179, 0.5732], ["Hf", 0.1271, 0.091, 0.5533], ["Hf", 0.4211, 0.2714, 0.7922], ["O", 0.1, 0.1946, 0.9785], ["O", 0.7687, 0.2351, 0.8185], ["Be", 0.2661, 0.0173, 0.8093], ["O", 0.9571, 0.212, 0.6822], ["Hf", 0.9197, 0.7435, 0.756], ["O", 0.9817, 0.1528, 0.8025], ["O", 0.8462, 0.7415, 0.8865], ["O", 0.7991, 0.2308, 0.6098], ["Be", 0.1207, 0.8529, 0.8214], ["O", 0.5994, 0.2496, 0.5694], ["Be", 0.7809, 0.4818, 0.891], ["Be", 0.1658, 0.688, 0.6895], ["O", 0.5198, 0.5957, 0.7978], ["Hf", 0.3292, 0.4692, 0.5563], ["Hf", 0.1268, 0.2461, 0.7809], ["O", 0.0585, 0.6249, 0.8813], ["O", 0.8797, 0.8652, 0.709], ["O", 0.1349, 0.5541, 0.805], ["Be", 0.4494, 0.8812, 0.7753], ["Be", 0.1345, 0.0109, 0.6378], ["Hf", 0.7094, 0.9524, 0.7372], ["Hf", 0.0885, 0.4753, 0.6808], ["Be", 0.8593, 0.4975, 0.6015], ["O", 0.2778, 0.6102, 0.5176], ["O", 0.8528, 0.6447, 0.7085], ["O", 0.9586, 0.4128, 0.5963], ["O", 0.4565, 0.3384, 0.8487], ["Be", 0.0165, 0.6943, 0.6154], ["O", 0.7386, 0.4474, 0.5891], ["O", 0.871, 0.5462, 0.9277], ["Be", 0.7401, 0.1114, 0.6045], ["O", 0.999, 0.2103, 0.5563], ["Be", 0.0327, 0.1103, 0.6964], ["Hf", 0.1241, 0.2223, 0.914], ["O", 0.6585, 0.1073, 0.7178], ["O", 0.2932, 0.8628, 0.9266], ["Be", 0.569, 0.2172, 0.7252], ["O", 0.1561, 0.2551, 0.8518], ["Be", 0.55, 0.756, 0.7052], ["O", 0.4934, 0.2332, 0.9484], ["Be", 0.9295, 0.6336, 0.8969], ["Be", 0.0133, 0.0358, 0.8253], ["Be", 0.6269, 0.1469, 0.6716], ["O", 0.4629, 0.0553, 0.6013], ["Hf", 0.4055, 0.3681, 0.676], ["O", 0.2405, 0.0903, 0.9242], ["O", 0.2068, 0.7718, 0.8476], ["O", 0.7974, 0.8252, 0.786], ["O", 0.0188, 0.0088, 0.6653], ["Hf", 0.3627, 0.9446, 0.5666], ["O", 0.7108, 0.8373, 0.6072], ["O", 0.3027, 0.221, 0.6768], ["Hf", 0.4378, 0.2144, 0.5765], ["O", 0.0671, 0.3951, 0.9202], ["O", 0.3231, 0.9684, 0.8519], ["Hf", 0.5305, 0.3502, 0.9038], ["Hf", 0.1666, 0.7519, 0.9157], ["O", 0.7507, 0.0413, 0.5629], ["O", 0.9959, 0.3731, 0.8109], ["O", 0.0488, 0.8687, 0.9116], ["Be", 0.3047, 0.8797, 0.6662], ["Be", 0.9614, 0.8978, 0.6712], ["Be", 0.7454, 0.6768, 0.8634], ["O", 0.3404, 0.3134, 0.5278], ["Be", 0.7164, 0.1333, 0.53], ["O", 0.3885, 0.3618, 0.6077], ["O", 0.43, 0.9481, 0.6795], ["Be", 0.3125, 0.7032, 0.5483], ["O", 0.4469, 0.9637, 0.5138], ["Hf", 0.5567, 0.9221, 0.6396], ["Be", 0.4385, 0.6925, 0.7801], ["O", 0.5688, 0.951, 0.7724], ["O", 0.3256, 0.6441, 0.7601], ["Hf", 0.57, 0.5011, 0.7484], ["O", 0.1365, 0.1298, 0.4882], ["O", 0.6191, 0.6963, 0.87], ["O", 0.0767, 0.6263, 0.4938], ["O", 0.7423, 0.9891, 0.928], ["Be", 0.1129, 0.6659, 0.8305], ["Be", 0.3379, 0.5345, 0.9006], ["O", 0.1208, 0.3416, 0.6432], ["O", 0.2313, 0.9915, 0.6701], ["O", 0.1283, 0.1477, 0.6191], ["O", 0.4572, 0.1498, 0.7427], ["O", 0.3415, 0.6359, 0.5907], ["O", 0.6541, 0.8476, 0.6896], ["O", 0.3324, 0.9556, 0.7679], ["Be", 0.1958, 0.2351, 0.6489], ["Be", 0.529, 0.0744, 0.776], ["Be", 0.229, 0.3649, 0.8461], ["Be", 0.6258, 0.769, 0.5711], ["Be", 0.7338, 0.3257, 0.7687], ["Be", 0.9327, 0.4152, 0.9311], ["O", 0.1297, 0.6401, 0.6444], ["O", 0.263, 0.3651, 0.7989], ["O", 0.1605, 0.9503, 0.5894], ["O", 0.8321, 0.2617, 0.7463], ["O", 0.8882, 0.8641, 0.9736], ["Be", 0.318, 0.9929, 0.901], ["O", 0.0564, 0.9466, 0.5228], ["Be", 0.9176, 0.2836, 0.527], ["O", 0.7977, 0.2405, 0.519], ["Be", 0.0213, 0.4957, 0.7971], ["Be", 0.9035, 0.3048, 0.7104], ["O", 0.267, 0.4723, 0.6884]]}, "structure_after_r2scan": {"lattice_angstrom": [[11.782, 0.0, 0.0], [0.0, 11.782, 0.0], [0.0, 0.0, 31.417]], "sites_fractional": [["Ga", 0.0393, 0.9972, 0.4679], ["In", 0.2534, 0.2325, 0.4736], ["Ga", 0.9996, 0.4885, 0.4695], ["In", 0.208, 0.7163, 0.4709], ["Ga", 0.5257, 0.0015, 0.4679], ["In", 0.7288, 0.2279, 0.4583], ["Ga", 0.4981, 0.5094, 0.461], ["In", 0.719, 0.7327, 0.4741], ["As", 0.123, 0.3674, 0.4248], ["As", 0.3932, 0.1227, 0.4241], ["As", 0.1181, 0.8622, 0.4186], ["As", 0.3743, 0.6339, 0.4213], ["As", 0.6046, 0.3704, 0.4188], ["As", 0.896, 0.1172, 0.423], ["As", 0.6173, 0.8668, 0.42], ["As", 0.8752, 0.6213, 0.4272], ["Ga", 0.0026, 0.2488, 0.3759], ["In", 0.2543, 0.001, 0.376], ["Ga", 0.9903, 0.7418, 0.3754], ["In", 0.2482, 0.4973, 0.3753], ["Ga", 0.4935, 0.2448, 0.3731], ["In", 0.753, 0.9984, 0.3757], ["Ga", 0.4976, 0.7493, 0.3739], ["In", 0.7489, 0.5006, 0.3758], ["As", 0.1151, 0.125, 0.3281], ["As", 0.385, 0.375, 0.3281], ["As", 0.1151, 0.625, 0.3281], ["As", 0.385, 0.875, 0.3281], ["As", 0.6151, 0.125, 0.3281], ["As", 0.885, 0.375, 0.3281], ["As", 0.6151, 0.625, 0.3281], ["As", 0.885, 0.875, 0.3281], ["Ga", 0.0, 0.0, 0.2813], ["In", 0.25, 0.25, 0.2813], ["Ga", 0.0, 0.5, 0.2813], ["In", 0.25, 0.75, 0.2813], ["Ga", 0.5, 0.0, 0.2813], ["In", 0.75, 0.25, 0.2813], ["Ga", 0.5, 0.5, 0.2813], ["In", 0.75, 0.75, 0.2813], ["As", 0.1151, 0.375, 0.2344], ["As", 0.385, 0.125, 0.2344], ["As", 0.1151, 0.875, 0.2344], ["As", 0.385, 0.625, 0.2344], ["As", 0.6151, 0.375, 0.2344], ["As", 0.885, 0.125, 0.2344], ["As", 0.6151, 0.875, 0.2344], ["As", 0.885, 0.625, 0.2344], ["Ga", 0.0, 0.25, 0.1875], ["In", 0.25, 0.0, 0.1875], ["Ga", 0.0, 0.75, 0.1875], ["In", 0.25, 0.5, 0.1875], ["Ga", 0.5, 0.25, 0.1875], ["In", 0.75, 0.0, 0.1875], ["Ga", 0.5, 0.75, 0.1875], ["In", 0.75, 0.5, 0.1875], ["As", 0.1151, 0.125, 0.1406], ["As", 0.385, 0.375, 0.1406], ["As", 0.1151, 0.625, 0.1406], ["As", 0.385, 0.875, 0.1406], ["As", 0.6151, 0.125, 0.1406], ["As", 0.885, 0.375, 0.1406], ["As", 0.6151, 0.625, 0.1406], ["As", 0.885, 0.875, 0.1406], ["Ga", 0.9984, 0.0062, 0.0948], ["In", 0.2482, 0.2558, 0.0923], ["Ga", 0.9973, 0.5058, 0.0949], ["In", 0.2494, 0.7561, 0.0925], ["Ga", 0.4965, 0.9986, 0.0932], ["In", 0.7441, 0.2548, 0.0926], ["Ga", 0.4999, 0.4946, 0.092], ["In", 0.7502, 0.7485, 0.0947], ["As", 0.1185, 0.3978, 0.0471], ["As", 0.3765, 0.1205, 0.0454], ["As", 0.1187, 0.897, 0.0462], ["As", 0.3825, 0.6237, 0.046], ["As", 0.624, 0.3848, 0.0417], ["As", 0.8831, 0.127, 0.0489], ["As", 0.6205, 0.8755, 0.0478], ["As", 0.8862, 0.6293, 0.0475], ["Ga", 0.9869, 0.2737, 0.009], ["In", 0.2138, 0.0461, 0.9924], ["Ga", 0.9877, 0.7773, 0.0064], ["In", 0.2059, 0.5639, 0.9987], ["Ga", 0.5262, 0.2237, 0.0084], ["In", 0.7678, 0.9867, 0.0007], ["Ga", 0.5382, 0.7206, 0.0078], ["In", 0.7769, 0.5075, 0.9905], ["Be", 0.2058, 0.6869, 0.6133], ["O", 0.9694, 0.1386, 0.8994], ["O", 0.2931, 0.7993, 0.6204], ["Hf", 0.9628, 0.2348, 0.6217], ["O", 0.5366, 0.137, 0.8157], ["O", 0.59, 0.3023, 0.7577], ["O", 0.9025, 0.9492, 0.8464], ["O", 0.9482, 0.7831, 0.6404], ["Hf", 0.5395, 0.6052, 0.9223], ["Be", 0.1564, 0.4591, 0.9128], ["Be", 0.4054, 0.7172, 0.6187], ["O", 0.5105, 0.4711, 0.6828], ["O", 0.4522, 0.9725, 0.9257], ["O", 0.2396, 0.7623, 0.6973], ["O", 0.6531, 0.0404, 0.6399], ["Hf", 0.8768, 0.8908, 0.9081], ["O", 0.1187, 0.9678, 0.814], ["O", 0.0963, 0.697, 0.9759], ["O", 0.4868, 0.8082, 0.5859], ["O", 0.9077, 0.5548, 0.779], ["O", 0.6245, 0.1936, 0.8885], ["O", 0.0331, 0.7534, 0.7974], ["Be", 0.8259, 0.9218, 0.8087], ["Be", 0.6428, 0.1756, 0.84], ["O", 0.2536, 0.8045, 0.5332], ["O", 0.8051, 0.018, 0.7768], ["O", 0.6288, 0.1086, 0.9917], ["O", 0.6418, 0.0915, 0.4885], ["O", 0.886, 0.6006, 0.6145], ["O", 0.2853, 0.0852, 0.5556], ["O", 0.4456, 0.769, 0.7414], ["Be", 0.1285, 0.5914, 0.5389], ["O", 0.6766, 0.591, 0.6446], ["O", 0.7312, 0.4567, 0.7653], ["O", 0.4632, 0.4833, 0.5201], ["Be", 0.0252, 0.4113, 0.5576], ["O", 0.1236, 0.1142, 0.7304], ["O", 0.6341, 0.6178, 0.9795], ["O", 0.1074, 0.3601, 0.739], ["Be", 0.7291, 0.8904, 0.5664], ["Be", 0.5673, 0.5623, 0.5289], ["O", 0.6887, 0.806, 0.5322], ["Be", 0.8498, 0.5075, 0.731], ["O", 0.2696, 0.1433, 0.7938], ["O", 0.1437, 0.4638, 0.5587], ["Be", 0.4118, 0.8502, 0.9363], ["O", 0.6481, 0.4611, 0.9099], ["Be", 0.6612, 0.5378, 0.6012], ["O", 0.4354, 0.466, 0.9336], ["Be", 0.6983, 0.2979, 0.5895], ["Be", 0.3241, 0.7281, 0.7299], ["Be", 0.8338, 0.1474, 0.7829], ["Hf", 0.913, 0.2502, 0.8534], ["O", 0.8867, 0.362, 0.9783], ["O", 0.2537, 0.4145, 0.8853], ["Hf", 0.5843, 0.0755, 0.9314], ["O", 0.9609, 0.3865, 0.5144], ["Be", 0.5646, 0.5915, 0.6718], ["Be", 0.1176, 0.8329, 0.5574], ["O", 0.6007, 0.6155, 0.5698], ["Hf", 0.2317, 0.4839, 0.7587], ["O", 0.9101, 0.4162, 0.7012], ["O", 0.4211, 0.7735, 0.8192], ["Hf", 0.7909, 0.7124, 0.6556], ["O", 0.4055, 0.6139, 0.8796], ["O", 0.2211, 0.5677, 0.932], ["O", 0.5324, 0.2315, 0.676], ["Be", 0.7986, 0.5157, 0.8033], ["O", 0.5995, 0.6287, 0.72], ["Be", 0.4885, 0.6625, 0.8433], ["O", 0.4771, 0.7498, 0.9542], ["Hf", 0.2957, 0.0511, 0.7173], ["O", 0.1026, 0.5883, 0.7244], ["O", 0.3975, 0.3888, 0.7481], ["O", 0.8464, 0.3586, 0.8923], ["Be", 0.3176, 0.8262, 0.8432], ["O", 0.7807, 0.552, 0.849], ["O", 0.4835, 0.7048, 0.6589], ["O", 0.6173, 0.5918, 0.485], ["O", 0.1028, 0.6992, 0.5745], ["Hf", 0.1151, 0.07, 0.5551], ["Hf", 0.4107, 0.2582, 0.7945], ["O", 0.0966, 0.1839, 0.9812], ["O", 0.7658, 0.2018, 0.8246], ["Be", 0.2579, 0.0065, 0.8101], ["O", 0.9468, 0.1958, 0.6848], ["Hf", 0.9042, 0.729, 0.7572], ["O", 0.9724, 0.1366, 0.8027], ["O", 0.8276, 0.7375, 0.8893], ["O", 0.7873, 0.2106, 0.6115], ["Be", 0.1145, 0.8396, 0.8181], ["O", 0.5828, 0.239, 0.5742], ["Be", 0.7764, 0.4722, 0.8921], ["Be", 0.1534, 0.6689, 0.6909], ["O", 0.5078, 0.5831, 0.799], ["Hf", 0.3196, 0.4533, 0.557], ["Hf", 0.1166, 0.2285, 0.782], ["O", 0.0362, 0.6378, 0.8781], ["O", 0.8615, 0.8488, 0.71], ["O", 0.1227, 0.5382, 0.8082], ["Be", 0.4384, 0.867, 0.7764], ["Be", 0.1153, 0.9905, 0.6392], ["Hf", 0.6958, 0.9396, 0.7377], ["Hf", 0.0781, 0.4561, 0.6821], ["Be", 0.8492, 0.478, 0.6029], ["O", 0.2661, 0.5943, 0.5187], ["O", 0.8406, 0.6277, 0.7096], ["O", 0.9488, 0.3937, 0.5978], ["O", 0.461, 0.3339, 0.8478], ["Be", 0.004, 0.6759, 0.6169], ["O", 0.7284, 0.4282, 0.5916], ["O", 0.8664, 0.5375, 0.9281], ["Be", 0.7293, 0.0913, 0.6054], ["O", 0.991, 0.194, 0.558], ["Be", 0.022, 0.0929, 0.6989], ["Hf", 0.1138, 0.1993, 0.9162], ["O", 0.6466, 0.0933, 0.7181], ["O", 0.2854, 0.845, 0.9242], ["Be", 0.5557, 0.1999, 0.7256], ["O", 0.1294, 0.2438, 0.8538], ["Be", 0.5365, 0.7413, 0.7062], ["O", 0.4857, 0.226, 0.9504], ["Be", 0.9136, 0.6306, 0.896], ["Be", 0.0031, 0.0184, 0.8237], ["Be", 0.6159, 0.1306, 0.6717], ["O", 0.4544, 0.0343, 0.6013], ["Hf", 0.3926, 0.3526, 0.6768], ["O", 0.2327, 0.0732, 0.9259], ["O", 0.1964, 0.7613, 0.8462], ["O", 0.7838, 0.807, 0.789], ["O", 0.0027, 0.9915, 0.6685], ["Hf", 0.3619, 0.926, 0.5631], ["O", 0.6976, 0.8188, 0.6086], ["O", 0.2938, 0.2011, 0.676], ["Hf", 0.4251, 0.1988, 0.5797], ["O", 0.0616, 0.3755, 0.925], ["O", 0.3141, 0.9566, 0.8526], ["Hf", 0.5262, 0.3401, 0.9045], ["Hf", 0.1503, 0.7394, 0.9137], ["O", 0.7454, 0.0202, 0.564], ["O", 0.9799, 0.3585, 0.8112], ["O", 0.0395, 0.8622, 0.9147], ["Be", 0.2884, 0.861, 0.6658], ["Be", 0.9449, 0.8805, 0.6727], ["Be", 0.7326, 0.6711, 0.8635], ["O", 0.3315, 0.2938, 0.5308], ["Be", 0.7221, 0.1057, 0.5279], ["O", 0.3756, 0.3498, 0.6096], ["O", 0.4153, 0.9349, 0.6804], ["Be", 0.2985, 0.6856, 0.5501], ["O", 0.4425, 0.9459, 0.5108], ["Hf", 0.5423, 0.9042, 0.6403], ["Be", 0.4256, 0.6788, 0.7814], ["O", 0.5567, 0.9375, 0.7738], ["O", 0.3132, 0.629, 0.7615], ["Hf", 0.555, 0.4878, 0.7496], ["O", 0.128, 0.1156, 0.4902], ["O", 0.6057, 0.6846, 0.8708], ["O", 0.0661, 0.6122, 0.4953], ["O", 0.7336, 0.9838, 0.9301], ["Be", 0.0967, 0.6556, 0.8306], ["Be", 0.3345, 0.516, 0.9027], ["O", 0.1106, 0.3223, 0.645], ["O", 0.2153, 0.9714, 0.6704], ["O", 0.1145, 0.1279, 0.6213], ["O", 0.4449, 0.136, 0.7445], ["O", 0.3296, 0.6179, 0.5923], ["O", 0.638, 0.8325, 0.6913], ["O", 0.3239, 0.9436, 0.7689], ["Be", 0.1838, 0.215, 0.65], ["Be", 0.5131, 0.0593, 0.7786], ["Be", 0.2108, 0.3483, 0.8486], ["Be", 0.615, 0.7491, 0.572], ["Be", 0.7194, 0.32, 0.7633], ["Be", 0.9268, 0.405, 0.9319], ["O", 0.1172, 0.6222, 0.6458], ["O", 0.2513, 0.3511, 0.8025], ["O", 0.1272, 0.9295, 0.5924], ["O", 0.8186, 0.2471, 0.7491], ["O", 0.882, 0.8603, 0.9755], ["Be", 0.3076, 0.976, 0.9017], ["O", 0.0477, 0.9287, 0.5217], ["Be", 0.9114, 0.2652, 0.5275], ["O", 0.7921, 0.2196, 0.5201], ["Be", 0.0086, 0.4806, 0.7992], ["Be", 0.8927, 0.2878, 0.713], ["O", 0.2559, 0.4547, 0.6901]]}, "definitions": "The barrier for holes is the channel's valence edge less the insulator's, and that for electrons is the insulator's conduction edge less the channel's. By our own rule, the glass's valence edge passes over one filled level for every 20 anions, which in oxides usually puts it 0.2 to 0.7 eV under the highest, and with nitrogen can put it further. Its conduction edge passes over up to as many empty levels that are spread over fewer than ten atoms.", "run_times": ["r²SCAN and HSE06 on the channel's crystal in our DFT code (8 atoms): 279 s on 16 vCPUs (AMD EPYC).", "melt, quench and vibrations of the glass with PET-MAD, 6 runs (124 atoms): 1,548 to 3,564 s each on 4 vCPUs (AMD EPYC, Intel Xeon).", "r²SCAN relaxation of the glass in our DFT code, 6 runs (124 atoms): 141 to 421 s each on 16 vCPUs (AMD EPYC, Intel Xeon).", "levels of the glass in our DFT code, once with HSE06 and twice with dielectric-dependent PBE0, 6 runs (124 atoms): 295 to 444 s each on 16 vCPUs (AMD EPYC).", "melt and quench of the insulator on the channel with PET-MAD, 10 runs (275 atoms): 703 to 1,201 s each on 16 vCPUs (AMD EPYC, Intel Xeon).", "r²SCAN relaxation of the stack in our DFT code, 10 runs (275 atoms): 259 to 824 s each on 16 vCPUs (AMD EPYC, Intel Xeon)."]}